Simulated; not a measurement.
{"formula": "CsFeTi2O6", "space_group": "C2/c", "property": "relaxed structure and formation energy", "method": {"name": "r²SCAN+U (U = 2.5 eV on Fe and 1.4 eV on Ti)", "program": "dft", "known_error": "On oxides and halides with a U in our tests, it missed measured formation enthalpies by 0.03 eV per atom and volumes by 1% on average. Its competing phases and elements may have used any of our builds. Put on one zero, their energies agreed within 0.13 meV per atom in nine of ten, but about one magnetic run in fifty ended in another state."}, "notes": ["A learned potential took the relaxation's first steps, and DFT finished it. No distortion of lower symmetry was looked for, except any that an order of spins or orbitals brings, so the crystal may be unstable against one.", "The hull is built from a list of measured and predicted phases of these elements, in the same method. Most of those were relaxed by a learned potential and then loosely by DFT, which in a few left the potential's cell as it was.", "The energies of the metals with a U, and of O₂, F₂ and Cl₂, each have a shift that is fitted to measured formation enthalpies.", "A label such as O1 counts that element's sites, in the structure's order.", "The formation energy is relative to bcc Cs, Fe's fitted energy, Ti's fitted energy and O₂'s fitted energy.", "Our list of phases has no other structure of this formula, so none was compared.", "Its gap is called direct or indirect in the zone of the magnetic cell, which is twice as large as the crystal's primitive cell and folds its bands.", "In our tests on oxides, the gap in r²SCAN with a U missed measured ones by 0.5 eV on average, and was about as often too wide as too narrow.", "r²SCAN+U can choose the wrong magnetic order, or give one to a crystal that really has none."], "structure": {"cell": {"a": 9.045, "b": 12.47, "c": 6.255, "beta": 109.05}, "sites": [["Cs", "4e", 0, 0.1005, 0.25], ["Fe", "4e", 0, 0.7844, 0.25], ["Ti", "8f", 0.1355, 0.4217, 0.1385], ["O", "8f", 0.0475, 0.2978, 0.0104], ["O", "8f", 0.1231, 0.4721, 0.4262], ["O", "8f", 0.1608, 0.1164, 0.7672]], "relaxed_in": "r²SCAN+U (U = 2.5 eV on Fe and 1.4 eV on Ti)", "before_relaxation": {"source": "a calculated one from the Alexandria database", "space_group": "C2/c", "cell": {"a": 9.177, "b": 12.546, "c": 6.317, "beta": 109.17}, "sites": [["Cs", "4e", 0, 0.1016, 0.25], ["Fe", "4e", 0, 0.7836, 0.25], ["Ti", "8f", 0.1376, 0.4221, 0.1394], ["O", "8f", 0.0479, 0.2987, 0.0111], ["O", "8f", 0.1251, 0.4738, 0.4251], ["O", "8f", 0.1605, 0.1171, 0.7656]]}}, "values": {"formation_energy_eV_per_atom": -2.645, "energy_above_hull_meV_per_atom": 89, "band_gap_eV": 2.99, "gap_is_direct": false, "least_direct_gap_eV": 3.06, "density_g_per_cm3": 3.79, "volume_Å3_per_atom": 16.67, "magnetic_order": "antiferromagnetic", "kind_of_order_is_decided_in_this_method": true, "net_moment_μB_per_formula_unit": 0.0, "dimensions_of_bonding": 3, "is_polar": false, "nearest_neighbours_Å": {"Ti–O": 1.8, "Fe–O": 1.85, "Cs–O": 2.98}, "neighbours": {"Cs": "8 O (6 at 2.98 to 3.09 and 2 at 3.47 Å) and 2 Fe at 3.44 Å [2 more O at 3.76 Å]", "Fe": "4 O (2 at 1.85 and 2 at 1.88 Å) [FeO₄ tetrahedron, angles 98 to 113°]", "Ti": "5 O (4 at 1.80 to 1.94 and 1 at 2.33 Å) [distorted TiO₅ trigonal bipyramid]", "O1": "1 Ti at 1.80 Å, 1 Fe at 1.85 Å (Ti–O–Fe 144°) and 1 Cs at 2.98 Å", "O2": "3 Ti (1 at 1.85, 1 at 1.94 and 1 at 2.33 Å, the nearest two 152° apart) and 1 Cs at 3.47 Å", "O3": "1 Ti at 1.81 Å, 1 Fe at 1.88 Å (Ti–O–Fe 151°) and 2 Cs at 3.06 and 3.09 Å"}, "shortest_distances_of_other_pairs_Å": {"Ti–Ti": 3.17, "Fe–Ti": 3.47, "Cs–Ti": 3.85}, "lowest_mixture_of_other_formulas": [{"formula": "Cs2Ti4O9", "space_group": "C2/m", "share_of_atoms": 0.75, "formation_energy_eV_per_atom": -3.077, "structure_is_from": "the Materials Project"}, {"formula": "Fe2O3", "space_group": "R-3c", "share_of_atoms": 0.25, "formation_energy_eV_per_atom": -1.703, "structure_is_from": "the Materials Project"}], "energy_above_that_mixture_meV_per_atom": 89}, "notes_on_the_results": {"notes": ["Through its 4 O, Fe shares corners with 4 Ti. Through its 5 O, Ti shares edges with 2 Ti, and corners with 2 Fe and 2 Ti (Ti–O–Ti 152°). That count leaves out Cs.", "Occupations of the d shells' natural orbitals, out of 1 for each spin, with U = 2.5 eV on Fe and 1.4 eV on Ti: Fe, majority 0.99 × 5 and minority 0.22, 0.20, 0.19, 0.14, 0.12; Ti, majority 0.28, 0.25, 0.23, 0.19, 0.18 and minority 0.28, 0.25, 0.22, 0.19 × 2."]}, "run_times": {"relaxation_and_ground_state": ["The learned potential PET-OMat, first guess at the structure, which DFT may not use (20 atoms): 12 s on 4 vCPUs (AMD EPYC).", "r²SCAN+U single point, 7 runs (20 atoms, spin-polarised): from 14 s to 36 s (both of those: 30 k-points, light settings) on 4 vCPUs (Intel Xeon), summing to 3.2 min.", "r²SCAN+U single point, 11 runs (spin-polarised): from 9 s (40 atoms, 18 k-points, light settings) to 39 s (40 atoms, 20 k-points, light settings) on 16 vCPUs, summing to 4.2 min.", "r²SCAN+U relaxation (20 atoms, 30 k-points, spin-polarised, 6 steps): 14 s on 16 vCPUs (Intel Xeon).", "r²SCAN+U single point (20 atoms, 30 k-points, light settings): 25 s on 4 vCPUs (Intel Xeon).", "r²SCAN+U single point with band energies, 3 runs (40 atoms, 72 k-points, spin-polarised): from 56 s (bands at 15 k-points) to 2.5 min (bands at 95 k-points) on 16 vCPUs (Intel Xeon), summing to 5.4 min.", "Together these used 2.9 vCPU-hours."]}}